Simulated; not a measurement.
{"formula": "CeYGa3", "space_group": "Cmcm", "property": "orbital make-up of the electronic states", "method": {"name": "r²SCAN, with Löwdin's projections of the states", "program": "our DFT code", "known_error": "In our tests on 61 crystals, our DFT code and VASP agreed within 0.05 eV on a centre and 1 point on a share nine times in ten, but another choice of orbitals often changes a share by 10 to 60% of itself, and typically moves a centre by 0.1 eV, or by 0.3 for an early metal's d and 0.7 for a metal's p."}, "notes": ["Our DFT code projects the states on free atoms' orbitals, made orthogonal by Löwdin's method, and our own script averages over energy, so counts and shares are approximate.", "A shell's centre is the mean energy of the middle 80% of its filled states, over all its element's atoms, and its marks are the means around their 10% and 90% points. Its count includes its share of the bonds, so a formally empty shell has one too.", "Energies are from the Fermi level, and states are counted down to −12 eV, or −17 for Ce 5d, Y 4d, Ga 4s and Ga 4p. A shell may have gaps between its marks, so its centre is a mean and needn't be a level. Weight in a distant band can pull a mark far out, and the centre too.", "Densities of states are of both spins, and are converged to about 5%, except beside narrow peaks and in dips. Those at the Fermi level are averaged over about 0.1 eV, so beside a steep edge they take in its tail.", "The rest of the states lies in shells that aren't named, such as most elements' outer s, or in no orbital, as between the atoms. Most metals' empty p shells aren't projected on, so their neighbours' counts and shares take in part of that weight.", "The d shells of Ce and Y are wide enough to take in part of the neighbours' states, so their weight in the filled states and at the Fermi level can be too high.", "These states are calculated without spin–orbit coupling, which would split Ce 4f.", "The remaining notes are on the crystal's structure and ground state.", "r²SCAN leaves the 4f electron of trivalent Ce at the Fermi level, which can make an insulator a metal. A partly filled 4f shell has several states in r²SCAN, and a calculation can end in one that is up to 0.1 eV per atom above the lowest.", "r²SCAN can give a metal moments that are too large, or that the real one lacks, and can choose the wrong order."], "caution": "The crystal's structure or ground state is in some doubt; see the notes after the results.", "values": {"filled_shells": {"Ce 5d": {"electrons_per_atom": 2.1, "centre_eV": -1.74, "lower_mark_eV": -6.6, "upper_mark_eV": -0.3}, "Ce 4f": {"electrons_per_atom": 1.1, "centre_eV": -0.33, "lower_mark_eV": -1.1, "upper_mark_eV": -0.1}, "Y 4d": {"electrons_per_atom": 1.9, "centre_eV": -1.6, "lower_mark_eV": -5.7, "upper_mark_eV": -0.2}, "Ga 4s": {"electrons_per_atom": 1.0, "centre_eV": -6.52, "lower_mark_eV": -8.5, "upper_mark_eV": -3.2}, "Ga 4p": {"electrons_per_atom": 2.3, "centre_eV": -2.12, "lower_mark_eV": -6.3, "upper_mark_eV": -0.5}}, "states_at_the_fermi_level_per_eV_per_atom": 0.56, "mean_states_per_eV_per_atom_in_ranges_from_the_fermi_level": {"−1.5 to 0 eV": 0.9, "−0.3 to 0 eV": 0.89, "0 to 0.3 eV": 0.55, "0 to 1.5 eV": 1.34}, "shares_at_the_fermi_level_percent": {"Ce 5d": 26, "Ce 4f": 26, "Y 4d": 24, "Ga 4p": 19, "Ga 4s": 1, "the rest": 2}, "states_at_the_fermi_level_per_eV_per_atom_of_its_element": {"Ce 5d": 0.74, "Ce 4f": 0.74, "Y 4d": 0.68, "Ga 4s": 0.009, "Ga 4p": 0.18}}, "structure": {"cell": {"a": 4.363, "b": 25.652, "c": 4.169}, "sites": [["Ce", "4c", 0, 0.074, 0.25], ["Y", "4c", 0, 0.7968, 0.25], ["Ga", "4c", 0, 0.3792, 0.25], ["Ga", "4c", 0, 0.4756, 0.25], ["Ga", "4c", 0, 0.6774, 0.25]], "relaxed_in": "r²SCAN", "starting_structure": "a calculated one from the Open Quantum Materials Database"}, "ground_state": {"method": "r²SCAN", "program": "our DFT code", "energy_above_hull_meV_per_atom": 0, "magnetic_order": "antiferromagnetic", "kind_of_order_is_decided_in_this_method": false}, "notes_on_the_results": {"notes": ["Within 1.5 eV of the Fermi level the density of states, per eV and atom and averaged over about 0.1 eV, is highest (4.53) at the upper end of that range. Within 1.5 eV of the Fermi level it is lowest (0.51) at −1.45 eV.", "The remaining notes are on the crystal's structure and ground state.", "The magnetic order is undecided, since the states that were compared may fill their orbitals differently."]}, "run_times": {"this_property": ["Our DFT code, r²SCAN single point with density of states (20 atoms, 108 k-points, 640-point k-mesh for the density of states, spin-polarised): 1.7 min on 16 vCPUs (AMD EPYC)."]}}